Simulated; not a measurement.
{"material": "amorphous Si₀.₉Mg₀.₁O₁.₉ on Si", "family": "amorphous insulators on silicon, germanium and other cubic channels", "design": {"channel": "Si", "host": "Si", "guest": "Mg", "share": 0.1, "nitrogen": 0}, "what": "one cell of amorphous Si₀.₉Mg₀.₁O₁.₉", "formula": "Mg4O76Si36", "method": "Quenched from the melt with the learned potential PET-MAD, which also gave the vibrations, and relaxed with its cell in r²SCAN (our DFT code). The gap with vibrations is from one snapshot, so its difference from the gap at rest is noisy. A gap is at Γ. It passes over one filled level for every 20 anions, and up to as many empty ones that are spread over fewer than ten atoms. The optical permittivity is from r²SCAN in VASP.", "check_against_measurements": {"summary": "This method failed its check, against internal photoemission from one group on 12 channels and photoemission from seven groups on silicon. Between channels, a change in the insulator's conduction edge over the channel's valence edge was 0.68 eV off (root mean square), where 0.5 was allowed and predicting no change gives 0.70. A change of insulator was 0.69 eV off for electrons, against 0.64, and 0.87 for holes, against 0.92. Without silica, both were about twice as far off as predicting no change. Against internal photoemission, the conduction edges of insulators other than silica lay 0.5 eV too low on silicon, on average, and 0.5 eV too high on germanium. Barriers for holes were 0.7 eV too high on average, and Al₂O₃'s and HfO₂'s on silicon 0.9 to 2.3 eV too high. Nine of the alloy channels weren't compared, SiGe among them. The channel's gap, which the barrier for electrons subtracts, is unchecked, as are the density, the permittivity and the bonds.", "properties": {}}, "caveats": ["By our own rule, a cell is partly crystallised if its cations' strongest Bragg peak is over half a perfect crystal's. Glassy ones have 0.15 to 0.4 of it, and some lie between.", "The hybrid's gaps of these glasses can miss those of real films by about 2 eV either way. Silica's is 9.9 eV against a measured 8.9 (Afanas'ev and Stesmans, 2000)."], "quench_ps": 13.8, "partly_crystallised": false, "density_g_cm3": 2.393, "optical_permittivity_zz": 2.251, "gap_ev": {"r2scan": 5.432, "hse06": 6.542, "dielectric_dependent_pbe0": 9.308, "dielectric_dependent_pbe0_with_vibrations": 9.136}, "cations": {"Mg": {"anions_around": 4.5, "median_bond_angstrom": 2.121}, "Si": {"anions_around": 4.028, "median_bond_angstrom": 1.624}}, "largest_force_left_ev_angstrom": 0.034, "structure_from_learned_potential": {"lattice_angstrom": [[11.757, 0.0, 0.0], [0.0, 11.757, 0.0], [0.0, 0.0, 11.757]], "sites_fractional": [["O", 0.6595, 0.1112, 0.0365], ["Si", 0.9133, 0.199, 0.4612], ["O", 0.0986, 0.9739, 0.5992], ["Si", 0.9604, 0.0124, 0.6088], ["Si", 0.1267, 0.0703, 0.1987], ["O", 0.7019, 0.4832, 0.3067], ["O", 0.9385, 0.1469, 0.5865], ["Si", 0.4539, 0.196, 0.1998], ["Mg", 0.5155, 0.9916, 0.3868], ["O", 0.2492, 0.2242, 0.909], ["O", 0.8271, 0.6543, 0.6852], ["O", 0.5599, 0.8442, 0.3566], ["O", 0.3108, 0.7349, 0.8589], ["O", 0.613, 0.9866, 0.8526], ["Si", 0.2672, 0.2057, 0.0424], ["O", 0.9135, 0.2465, 0.0249], ["O", 0.8414, 0.8757, 0.3197], ["Si", 0.6533, 0.0686, 0.1654], ["O", 0.8659, 0.8648, 0.091], ["O", 0.3572, 0.0042, 0.4532], ["O", 0.216, 0.236, 0.6982], ["Si", 0.5289, 0.2995, 0.5287], ["O", 0.4455, 0.6168, 0.6843], ["Si", 0.1975, 0.7118, 0.778], ["O", 0.2186, 0.017, 0.2856], ["O", 0.2395, 0.3223, 0.1072], ["Si", 0.6579, 0.5152, 0.4317], ["Mg", 0.8325, 0.5751, 0.2414], ["O", 0.0298, 0.2009, 0.8386], ["Si", 0.4173, 0.7482, 0.6463], ["O", 0.001, 0.6448, 0.2903], ["Mg", 0.6754, 0.3763, 0.1823], ["Si", 0.334, 0.6451, 0.1941], ["O", 0.9616, 0.0374, 0.9771], ["O", 0.192, 0.4131, 0.5757], ["Si", 0.6249, 0.3145, 0.7595], ["O", 0.1088, 0.4888, 0.1634], ["O", 0.5321, 0.3036, 0.1983], ["O", 0.5153, 0.7876, 0.9251], ["O", 0.5075, 0.8357, 0.7079], ["Si", 0.0958, 0.9494, 0.7414], ["O", 0.8662, 0.4239, 0.1702], ["Si", 0.7823, 0.8375, 0.1978], ["O", 0.7849, 0.25, 0.4477], ["Si", 0.1226, 0.2616, 0.3633], ["O", 0.564, 0.2009, 0.4313], ["Si", 0.0223, 0.7142, 0.9528], ["Si", 0.0825, 0.6223, 0.1786], ["O", 0.2848, 0.7868, 0.6608], ["O", 0.1142, 0.8082, 0.4215], ["O", 0.4067, 0.6872, 0.3009], ["O", 0.5261, 0.0739, 0.2239], ["Si", 0.7718, 0.4532, 0.8894], ["Si", 0.2882, 0.0941, 0.3773], ["O", 0.1829, 0.1031, 0.0777], ["O", 0.1969, 0.3692, 0.325], ["O", 0.7705, 0.524, 0.5144], ["O", 0.9115, 0.0852, 0.3797], ["O", 0.7162, 0.1691, 0.2469], ["Si", 0.9261, 0.1548, 0.9203], ["O", 0.3341, 0.4268, 0.7451], ["O", 0.8719, 0.9367, 0.5363], ["O", 0.3289, 0.5065, 0.1995], ["O", 0.2014, 0.6895, 0.1955], ["O", 0.3633, 0.1855, 0.3043], ["O", 0.8008, 0.1318, 0.8637], ["O", 0.1088, 0.8193, 0.7664], ["O", 0.4228, 0.7597, 0.5085], ["O", 0.0609, 0.843, 0.9898], ["Si", 0.1198, 0.5301, 0.5891], ["Si", 0.7927, 0.6893, 0.8124], ["Si", 0.692, 0.1705, 0.3854], ["O", 0.9053, 0.4514, 0.9324], ["O", 0.3875, 0.6901, 0.0761], ["O", 0.7508, 0.3674, 0.7838], ["O", 0.6889, 0.94, 0.1794], ["O", 0.395, 0.1714, 0.0768], ["O", 0.5693, 0.4199, 0.4808], ["Si", 0.4121, 0.6956, 0.942], ["Si", 0.9802, 0.9299, 0.0581], ["Si", 0.4396, 0.5111, 0.7744], ["Si", 0.5001, 0.7313, 0.3941], ["O", 0.1758, 0.6061, 0.6882], ["O", 0.5882, 0.6328, 0.4324], ["O", 0.1781, 0.0392, 0.8027], ["O", 0.1212, 0.6509, 0.8856], ["O", 0.7279, 0.388, 0.0092], ["O", 0.1285, 0.5914, 0.4663], ["O", 0.9827, 0.509, 0.6107], ["O", 0.9027, 0.7199, 0.8858], ["O", 0.1966, 0.1754, 0.4433], ["O", 0.5467, 0.426, 0.7698], ["O", 0.9991, 0.6524, 0.075], ["Si", 0.165, 0.1776, 0.8118], ["Si", 0.8755, 0.5909, 0.5746], ["Mg", 0.2364, 0.869, 0.5113], ["Si", 0.2868, 0.3428, 0.646], ["O", 0.0826, 0.1898, 0.2519], ["O", 0.4414, 0.5659, 0.9006], ["O", 0.5966, 0.2122, 0.8473], ["O", 0.6089, 0.2615, 0.6343], ["O", 0.3955, 0.3001, 0.5667], ["O", 0.727, 0.5799, 0.8692], ["O", 0.7016, 0.0343, 0.4202], ["Si", 0.5835, 0.8527, 0.8238], ["Si", 0.6683, 0.1054, 0.898], ["O", 0.9595, 0.9847, 0.7445], ["O", 0.926, 0.6858, 0.4878], ["Si", 0.8721, 0.3755, 0.0456], ["Si", 0.8318, 0.9743, 0.4097], ["Si", 0.0469, 0.6934, 0.4182], ["Si", 0.2221, 0.4205, 0.1993], ["O", 0.7511, 0.7085, 0.201], ["O", 0.0054, 0.2936, 0.4287], ["O", 0.0323, 0.9757, 0.1767], ["O", 0.7061, 0.7941, 0.8077]]}, "structure_after_r2scan": {"lattice_angstrom": [[11.656, -0.282, 0.028], [-0.282, 11.634, -0.122], [0.028, -0.122, 11.902]], "sites_fractional": [["O", 0.6582, 0.1119, 0.0378], ["Si", 0.9169, 0.2003, 0.4648], ["O", 0.0981, 0.9747, 0.6], ["Si", 0.9597, 0.0104, 0.6069], ["Si", 0.1268, 0.0694, 0.198], ["O", 0.7082, 0.4875, 0.3187], ["O", 0.9406, 0.1463, 0.5872], ["Si", 0.4574, 0.1963, 0.2017], ["Mg", 0.5146, 0.9954, 0.391], ["O", 0.2576, 0.2208, 0.9088], ["O", 0.846, 0.6607, 0.689], ["O", 0.5678, 0.8486, 0.3722], ["O", 0.3112, 0.7344, 0.8588], ["O", 0.6165, 0.9873, 0.8505], ["Si", 0.2707, 0.2051, 0.0415], ["O", 0.9141, 0.2594, 0.0275], ["O", 0.8349, 0.8771, 0.3134], ["Si", 0.651, 0.0666, 0.1644], ["O", 0.8576, 0.8614, 0.0869], ["O", 0.3538, 0.0064, 0.4515], ["O", 0.2104, 0.2282, 0.6985], ["Si", 0.5242, 0.2919, 0.5283], ["O", 0.4471, 0.6136, 0.6844], ["Si", 0.1965, 0.7113, 0.7765], ["O", 0.2162, 0.0158, 0.2833], ["O", 0.2384, 0.3224, 0.104], ["Si", 0.6547, 0.5153, 0.4396], ["Mg", 0.8345, 0.5865, 0.2506], ["O", 0.0331, 0.203, 0.8467], ["Si", 0.4189, 0.7437, 0.6459], ["O", 0.0063, 0.6429, 0.2903], ["Mg", 0.6777, 0.3947, 0.1819], ["Si", 0.341, 0.6509, 0.1903], ["O", 0.9519, 0.0437, 0.9848], ["O", 0.1881, 0.4054, 0.574], ["Si", 0.6202, 0.3122, 0.7587], ["O", 0.1102, 0.4885, 0.1618], ["O", 0.5421, 0.3045, 0.2052], ["O", 0.5218, 0.7853, 0.9186], ["O", 0.5139, 0.8346, 0.7038], ["Si", 0.0897, 0.9452, 0.7385], ["O", 0.8575, 0.4396, 0.1641], ["Si", 0.7729, 0.836, 0.1935], ["O", 0.7895, 0.2513, 0.4515], ["Si", 0.1274, 0.2638, 0.3625], ["O", 0.5644, 0.1927, 0.4323], ["Si", 0.0226, 0.7179, 0.9552], ["Si", 0.0872, 0.6234, 0.1783], ["O", 0.2876, 0.7837, 0.6645], ["O", 0.1217, 0.8038, 0.4274], ["O", 0.4153, 0.6925, 0.297], ["O", 0.5224, 0.0718, 0.2217], ["Si", 0.7706, 0.456, 0.8845], ["Si", 0.2867, 0.0946, 0.3761], ["O", 0.1843, 0.0995, 0.0776], ["O", 0.2033, 0.374, 0.3214], ["O", 0.7583, 0.5243, 0.5321], ["O", 0.9143, 0.0865, 0.381], ["O", 0.7201, 0.1625, 0.2502], ["Si", 0.9258, 0.1618, 0.9273], ["O", 0.3299, 0.422, 0.7412], ["O", 0.8713, 0.9324, 0.5299], ["O", 0.3335, 0.5111, 0.1916], ["O", 0.2089, 0.6933, 0.1967], ["O", 0.3658, 0.1876, 0.305], ["O", 0.8013, 0.1404, 0.8668], ["O", 0.1059, 0.8145, 0.759], ["O", 0.4186, 0.7539, 0.5092], ["O", 0.0588, 0.8523, 0.9871], ["Si", 0.1176, 0.5224, 0.5885], ["Si", 0.7964, 0.6922, 0.811], ["Si", 0.6952, 0.1692, 0.3862], ["O", 0.9045, 0.461, 0.9288], ["O", 0.3923, 0.6967, 0.0727], ["O", 0.7496, 0.3677, 0.779], ["O", 0.6803, 0.9357, 0.1746], ["O", 0.3982, 0.1765, 0.079], ["O", 0.563, 0.4146, 0.4807], ["Si", 0.4124, 0.6958, 0.9389], ["Si", 0.9735, 0.9326, 0.057], ["Si", 0.4382, 0.5078, 0.7732], ["Si", 0.503, 0.7315, 0.3986], ["O", 0.1731, 0.5997, 0.6897], ["O", 0.5851, 0.6314, 0.4372], ["O", 0.1719, 0.0351, 0.8075], ["O", 0.1174, 0.6542, 0.8848], ["O", 0.7244, 0.3915, 0.0026], ["O", 0.1288, 0.5843, 0.4677], ["O", 0.978, 0.5003, 0.6076], ["O", 0.8997, 0.7214, 0.8951], ["O", 0.1974, 0.1777, 0.441], ["O", 0.5435, 0.4231, 0.7708], ["O", 0.0061, 0.6574, 0.0775], ["Si", 0.1658, 0.1747, 0.8157], ["Si", 0.876, 0.587, 0.5784], ["Mg", 0.2457, 0.8677, 0.5157], ["Si", 0.2813, 0.3356, 0.6423], ["O", 0.0861, 0.1899, 0.2514], ["O", 0.4358, 0.5638, 0.8986], ["O", 0.5941, 0.2111, 0.8483], ["O", 0.6006, 0.257, 0.6346], ["O", 0.3889, 0.2904, 0.5641], ["O", 0.7238, 0.5801, 0.8604], ["O", 0.7026, 0.0338, 0.4231], ["Si", 0.5899, 0.852, 0.8187], ["Si", 0.6677, 0.1097, 0.9006], ["O", 0.9532, 0.9781, 0.74], ["O", 0.9262, 0.6744, 0.4831], ["Si", 0.8681, 0.3871, 0.0413], ["Si", 0.8296, 0.9734, 0.4078], ["Si", 0.0515, 0.6862, 0.42], ["Si", 0.2235, 0.4221, 0.1955], ["O", 0.7405, 0.704, 0.1984], ["O", 0.0118, 0.2969, 0.4295], ["O", 0.0259, 0.9747, 0.1769], ["O", 0.7127, 0.7965, 0.8007]]}, "run_times": ["r²SCAN and HSE06 on the channel's crystal in our DFT code (8 atoms): 26 s on 16 vCPUs (Intel Xeon).", "melt, quench and vibrations of the glass with PET-MAD, 6 runs (116 atoms): 1,085 to 1,237 s each on 4 vCPUs (Intel Xeon).", "r²SCAN relaxation of the glass in our DFT code, 6 runs (116 atoms): 180 to 485 s each on 16 vCPUs (AMD EPYC, Intel Xeon).", "levels of the glass in our DFT code, once with HSE06 and twice with dielectric-dependent PBE0, 6 runs (116 atoms): 208 to 313 s each on 16 vCPUs (AMD EPYC).", "melt and quench of the insulator on the channel with PET-MAD, 10 runs (232 atoms): 788 to 1,539 s each on 16 vCPUs (AMD EPYC).", "r²SCAN relaxation of the stack in our DFT code, 10 runs (232 atoms): 114 to 284 s each on 16 vCPUs (AMD EPYC, Intel Xeon)."]}